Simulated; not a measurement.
{"formula": "Ni4Sb", "space_group": "I4/m", "property": "orbital make-up of the electronic states", "method": {"name": "r²SCAN, with Löwdin's projections of the states", "program": "our DFT code", "known_error": "In our tests on 61 crystals, our DFT code and VASP agreed within 0.05 eV on a centre and 1 point on a share nine times in ten, but another choice of orbitals often changes a share by 10 to 60% of itself, and typically moves a centre by 0.1 eV, or by 0.3 for an early metal's d and 0.7 for a metal's p."}, "notes": ["Our DFT code projects the states on free atoms' orbitals, made orthogonal by Löwdin's method, and our own script averages over energy, so counts and shares are approximate.", "A shell's centre is the mean energy of the middle 80% of its filled states, over all its element's atoms, and its marks are the means around their 10% and 90% points. Its count includes its share of the bonds, so a formally empty shell has one too.", "Energies are from the Fermi level, and states are counted down to −12 eV, or −17 for Sb 5s and Sb 5p. A shell may have gaps between its marks, so its centre is a mean and needn't be a level. Weight in a distant band can pull a mark far out, and the centre too.", "Densities of states are of both spins, and are converged to about 5%, except beside narrow peaks and in dips. Those at the Fermi level are averaged over about 0.1 eV, so beside a steep edge they take in its tail.", "The rest of the states lies in shells that aren't named, such as most elements' outer s, or in no orbital, as between the atoms. Most metals' empty p shells aren't projected on, so their neighbours' counts and shares take in part of that weight.", "These states are calculated without spin–orbit coupling, which would split Sb 5p."], "values": {"filled_shells": {"Ni 3d": {"electrons_per_atom": 8.9, "centre_eV": -1.86, "lower_mark_eV": -3.7, "upper_mark_eV": -0.5}, "Sb 5s": {"electrons_per_atom": 1.5, "centre_eV": -11.24, "lower_mark_eV": -12.5, "upper_mark_eV": -6.2}, "Sb 5p": {"electrons_per_atom": 3.6, "centre_eV": -5.38, "lower_mark_eV": -7.4, "upper_mark_eV": -2.3}}, "states_at_the_fermi_level_per_eV_per_atom": 0.79, "mean_states_per_eV_per_atom_in_ranges_from_the_fermi_level": {"−1.5 to 0 eV": 2.05, "−0.3 to 0 eV": 1.1, "0 to 0.3 eV": 0.68, "0 to 1.5 eV": 0.46}, "shares_at_the_fermi_level_percent": {"Ni 3d": 83, "Sb 5p": 7, "Sb 5s": 2, "the rest": 8}, "states_at_the_fermi_level_per_eV_per_atom_of_its_element": {"Ni 3d": 0.82, "Sb 5s": 0.07, "Sb 5p": 0.26}}, "structure": {"cell": {"a": 5.713, "c": 3.709}, "sites": [["Ni", "8h", 0.1927, 0.4044, 0], ["Sb", "2a", 0, 0, 0]], "relaxed_in": "r²SCAN", "starting_structure": "a calculated one, made by putting other elements into a structure from the Materials Project or the Crystallography Open Database and relaxing it with the learned potential PET-OMat"}, "ground_state": {"method": "r²SCAN", "program": "our DFT code", "energy_above_hull_meV_per_atom": 52, "magnetic_order": "none"}, "notes_on_the_results": {"notes": ["Within 1.5 eV of the Fermi level the density of states, per eV and atom and averaged over about 0.1 eV, is highest (2.99) at −1.05 eV. It stays above half of that from −2.83 to −0.23 eV, which reaches beyond those 1.5 eV. Within 1.5 eV of the Fermi level it is lowest (0.29) at +1.40 eV."]}, "run_times": {"this_property": ["Our DFT code, r²SCAN single point with density of states (5 atoms, 11×11×11 k-mesh, 21×21×21 k-mesh for the density of states): 19 s on 16 vCPUs (AMD EPYC)."]}}